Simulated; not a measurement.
{"series": "Capture at the (+3/+2) level of defects on a site of Zn in wurtzite ZnO", "what_changes": "the atom that is put in", "about": "These values are gathered from the members' own records, and the series may have further members that aren't given here. A pair of members is compared in the methods that have both. The methods disagree on it if two put it in opposite orders, each by more than any stated margin, and it's otherwise too close to tell if one is within that margin. Signs are counted likewise. A percentage is null where the mean size is within the margin. Agreement between methods doesn't show that they're right.", "quantities": [{"quantity": "the level above the valence band, in eV", "methods_and_checks": ["DFT, in supercells of 120 to 224 sites, with the screened hybrid HSE06, r²SCAN with 1/ε∞ of exact exchange (DD-r²SCAN), the middle-range hybrid HISS and plain r²SCAN. Each has its own band edges and its own curves, along the line between the two charges' minima. A small v is a vacancy. HSE06's levels passed their lab check, missing 55 measured ones, mostly in Si, Ge and GaN, by 0.13 eV on average (10% of the gap), while HISS's and r²SCAN's failed it. HSE06's differences within a host missed by 0.14 eV, nearly their own mean size, its only three in oxides were about 0.4 eV too shallow, and no gate oxide or silicon nitride was checked."], "members": [{"member": "V_Zn", "HSE06": 0.68, "DD-r²SCAN": 0.93, "HISS": 0.72}, {"member": "As_Zn", "note": "+2 is never the stable charge.", "HSE06": 2.17, "DD-r²SCAN": 2.67, "HISS": 2.96}, {"member": "Mo_Zn", "HSE06": 1.1, "DD-r²SCAN": 1.35, "HISS": 1.33, "r²SCAN": 0.35}, {"member": "Tc_Zn", "note": "Its own record has further notes.", "HSE06": 1.31, "HISS": 1.55, "r²SCAN": 0.68}, {"member": "Ru_Zn", "note": "It's outside the gap in r²SCAN.", "DD-r²SCAN": 0.6, "HISS": 0.47}, {"member": "Re_Zn", "HSE06": 2.04, "DD-r²SCAN": 2.36, "HISS": 2.41, "r²SCAN": 1.21}, {"member": "Os_Zn", "HSE06": 0.98, "DD-r²SCAN": 1.38, "HISS": 1.3, "r²SCAN": 0.28}, {"member": "Ir_Zn", "note": "It's outside the gap in r²SCAN.", "HSE06": 0.72, "r²SCAN": -0.05}, {"member": "Bi_Zn", "note": "Its own record has further notes. It's outside the gap in r²SCAN.", "DD-r²SCAN": 0.5, "HISS": 0.65, "r²SCAN": -0.78}]}, {"quantity": "the mean of the two charges' relaxation energies, in eV", "methods_and_checks": ["DFT, in supercells of 120 to 224 sites, with the screened hybrid HSE06, r²SCAN with 1/ε∞ of exact exchange (DD-r²SCAN), the middle-range hybrid HISS and plain r²SCAN. Each has its own band edges and its own curves, along the line between the two charges' minima. A small v is a vacancy. These missed their lab check: 20 in HSE06, mostly in GaN, were too large by 0.17 eV on average (53% of their mean), as an offset and not a factor, though changes within a host were good to 28%."], "members": [{"member": "V_Zn", "note": "r²SCAN's rests on an extended curve.", "HSE06": 1.12, "DD-r²SCAN": 1.17, "r²SCAN": 0.9}, {"member": "As_Zn", "note": "+2 is never the stable charge. HSE06's, DD-r²SCAN's, HISS's and r²SCAN's rest on an extended curve."}, {"member": "Mo_Zn", "note": "r²SCAN's rests on an extended curve.", "HSE06": 1.03, "DD-r²SCAN": 1.07, "HISS": 1.14, "r²SCAN": 0.87}, {"member": "Tc_Zn", "note": "Its own record has further notes. r²SCAN's rests on an extended curve.", "HSE06": 0.85, "DD-r²SCAN": 0.89, "HISS": 0.95, "r²SCAN": 0.7}, {"member": "Ru_Zn", "note": "r²SCAN's rests on an extended curve.", "HSE06": 0.81, "DD-r²SCAN": 0.85, "r²SCAN": 0.63}, {"member": "Re_Zn", "note": "HSE06's, DD-r²SCAN's, HISS's and r²SCAN's rest on an extended curve.", "HSE06": 1.29, "DD-r²SCAN": 1.46, "HISS": 1.47}, {"member": "Os_Zn", "HSE06": 0.85, "DD-r²SCAN": 0.89, "HISS": 0.95, "r²SCAN": 0.71}, {"member": "Ir_Zn", "HSE06": 1.14, "DD-r²SCAN": 1.19, "HISS": 1.28, "r²SCAN": 0.87}, {"member": "Bi_Zn", "note": "Its own record has further notes. r²SCAN's rests on an extended curve.", "HSE06": 1.07, "DD-r²SCAN": 1.15, "HISS": 1.29, "r²SCAN": 0.65}]}, {"quantity": "the classical barrier to capturing an electron, in eV, where the level is in the gap and the curves give one under 2.5", "methods_and_checks": ["DFT, in supercells of 120 to 224 sites, with the screened hybrid HSE06, r²SCAN with 1/ε∞ of exact exchange (DD-r²SCAN), the middle-range hybrid HISS and plain r²SCAN. Each has its own band edges and its own curves, along the line between the two charges' minima. A small v is a vacancy. These missed their lab check: half of 16 in HSE06 were 0.12 to 2.3 eV where the measured activation energy is under 0.09, so a high one doesn't show that the real capture is slow."], "members": [{"member": "V_Zn", "note": "DD-r²SCAN's, HISS's and r²SCAN's rest on an extended curve.", "r²SCAN": 0.0}, {"member": "As_Zn", "note": "+2 is never the stable charge. HSE06's, DD-r²SCAN's, HISS's and r²SCAN's rest on an extended curve.", "DD-r²SCAN": 0.09}, {"member": "Mo_Zn", "note": "HSE06's, DD-r²SCAN's and r²SCAN's rest on an extended curve.", "HSE06": 0.03, "r²SCAN": 0.0}, {"member": "Tc_Zn", "note": "Its own record has further notes. HSE06's, DD-r²SCAN's, HISS's and r²SCAN's rest on an extended curve.", "HSE06": 0.04, "r²SCAN": 0.0}, {"member": "Ru_Zn", "note": "DD-r²SCAN's rests on an extended curve."}, {"member": "Re_Zn", "note": "HSE06's, DD-r²SCAN's, HISS's and r²SCAN's rest on an extended curve.", "DD-r²SCAN": 0.04, "HISS": 0.03}, {"member": "Os_Zn", "note": "DD-r²SCAN's and r²SCAN's rest on an extended curve.", "r²SCAN": 0.02}, {"member": "Ir_Zn", "note": "HSE06's, DD-r²SCAN's and HISS's rest on an extended curve.", "HSE06": 0.08}, {"member": "Bi_Zn", "note": "Its own record has further notes."}]}, {"quantity": "the classical barrier to capturing a hole, in eV, where the level is in the gap and the curves give one under 2.5", "methods_and_checks": ["DFT, in supercells of 120 to 224 sites, with the screened hybrid HSE06, r²SCAN with 1/ε∞ of exact exchange (DD-r²SCAN), the middle-range hybrid HISS and plain r²SCAN. Each has its own band edges and its own curves, along the line between the two charges' minima. A small v is a vacancy. These missed their lab check: half of 16 in HSE06 were 0.12 to 2.3 eV where the measured activation energy is under 0.09, so a high one doesn't show that the real capture is slow."], "members": [{"member": "V_Zn", "HSE06": 0.04, "DD-r²SCAN": 0.01, "HISS": 0.06}, {"member": "As_Zn", "note": "+2 is never the stable charge.", "HSE06": 0.06, "r²SCAN": 0.0}, {"member": "Mo_Zn", "note": "HSE06's rests on an extended curve.", "HSE06": 0.0, "DD-r²SCAN": 0.03, "HISS": 0.01, "r²SCAN": 0.08}, {"member": "Tc_Zn", "note": "Its own record has further notes.", "HSE06": 0.08, "r²SCAN": 0.0}, {"member": "Ru_Zn", "DD-r²SCAN": 0.01, "HISS": 0.05}, {"member": "Re_Zn", "r²SCAN": 0.0}, {"member": "Os_Zn", "note": "HSE06's, DD-r²SCAN's and HISS's rest on an extended curve.", "HSE06": 0.01, "DD-r²SCAN": 0.08, "HISS": 0.04, "r²SCAN": 0.07}, {"member": "Ir_Zn", "HSE06": 0.04, "DD-r²SCAN": 0.0, "HISS": 0.01}, {"member": "Bi_Zn", "note": "Its own record has further notes."}]}]}